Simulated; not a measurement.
{"formula": "Nd2Fe2Si2C", "space_group": "C2/m", "property": "altermagnetism and spin splitting", "method": {"name": "r²SCAN", "program": "our DFT code", "known_error": "Its classing of a given order agreed with a second analysis for all 137 antiferromagnets in our tests, so it is as sure as the calculated order and structure."}, "notes": ["In the calculated order, spins are opposed in half of the Fe–Fe pairs at 3.04 Å and in all at 3.61 Å. The real crystal's pattern can be another.", "The class leaves out the moments of the 4f electrons that are held in the core, and so holds only while those have no order of their own.", "The remaining notes are on the crystal's structure and ground state.", "Nd is calculated as trivalent, with its 4f electrons held in the core, so their moment and levels are left out. Its PAW file is pslibrary's, regenerated with an added f projector that was set by agreement with VASP.", "r²SCAN can give a metal moments that are too large, or that the real one lacks, and can choose the wrong order."], "caution": "The crystal's structure or ground state is in some doubt; see the notes after the results.", "structure": {"cell": {"a": 11.021, "b": 4.043, "c": 7.059, "beta": 130.19}, "sites": [["Nd", "4i", 0.4421, 0, 0.7036], ["Fe", "4i", 0.1957, 0, 0.0925], ["Si", "4i", 0.1723, 0, 0.7354], ["C", "2a", 0, 0, 0]], "relaxed_in": "r²SCAN", "starting_structure": "a calculated one from the Materials Project"}, "values": {"is_altermagnet_without_4f_moments": false, "largest_spin_moment_within_a_sphere_without_4f_moments_μB": 1.63}, "ground_state": {"method": "r²SCAN", "program": "our DFT code", "energy_above_hull_meV_per_atom": 0, "magnetic_order_without_4f_moments": "antiferromagnetic"}, "notes_on_the_results": {"notes": ["It isn't an altermagnet, since a translation takes one spin's atoms to the other's, which makes the two spins' bands the same at every k-point. None of the orders that were searched is one.", "The remaining notes are on the crystal's structure and ground state.", "In its magnetic order, a distortion strains the crystal by up to 0.3% and shifts atoms by up to 0.02 Å, which is averaged out in the structure that is given."]}}